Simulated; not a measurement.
{"formula": "ScGa7N8", "space_group": "Cm", "property": "core-level shift in X-ray photoemission", "of": {"line": "Ga 2p", "reference": "gallium, in space group 64"}, "method": {"name": "r²SCAN without spin–orbit coupling, with a core electron taken out of one atom in a supercell of 64 atoms, and the valence electrons relaxed (ΔSCF). Our own script subtracts the reference crystal's result", "program": "VASP 6.6.1, with our DFT code and pydefect 0.10.1 for a charged supercell's images", "known_error": "In our tests on 31 lines of mostly covalent crystals with a gap and no oxygen or halogen, it missed the measured shifts by 0.3 eV on average, usually too high, and by about 0.9 in diamond, AlN and ZnS, while in ionic oxides most shifts were about 1 eV too high."}, "notes": ["The hole leaves the supercell charged. The screening part includes a correction of +0.41 eV for its periodic images, with the electrons' permittivity of 5.6 to 5.7 that our DFT code gives in r²SCAN.", "Counted from the valence band's top, as the known error's measurements of such crystals are too, a shift tells as much of that top as of the atom's charge. Counted from the Fermi level, as most spectra are, the line would lie higher by up to that top's real distance from the conduction band. The top is r²SCAN's, whose error differs between kinds of state, so a small shift between two crystals with unlike tops may be the functional's.", "The sites of Ga are numbered as the structure lists them, and a value without a site is the mean over its atoms.", "A positive shift is a higher binding energy than the reference's. The initial-state part is from the level's depth in the ground state, and the screening part is positive where the hole is screened less well than in the reference. Satellites, vibrations and surfaces are left out.", "The level's depth is from the crystal's own cell, and the screening part from two runs of the supercell with the same settings, with the hole and without. There the hole's atom is a species of its own, and the others may have softer PAW files.", "The reference was calculated at its measured structure.", "The remaining notes are on the crystal's structure and ground state.", "The gap in r²SCAN is typically 20 to 30% too narrow, by our tests."], "values": {"binding_energy_from_the_valence_band_top_eV": 1115.37, "binding_energy_shift_eV": -1.03, "initial_state_part_eV": -2.46, "screening_part_eV": 1.43, "binding_energy_from_the_valence_band_top_by_site_eV": {"Ga1": 1115.42, "Ga2": 1115.4, "Ga3": 1115.38, "Ga4": 1115.33, "Ga5": 1115.37}, "binding_energy_shift_by_site_eV": {"Ga1": -0.98, "Ga2": -1.0, "Ga3": -1.02, "Ga4": -1.07, "Ga5": -1.03}, "initial_state_part_by_site_eV": {"Ga1": -2.42, "Ga2": -2.42, "Ga3": -2.46, "Ga4": -2.49, "Ga5": -2.45}, "screening_part_by_site_eV": {"Ga1": 1.44, "Ga2": 1.42, "Ga3": 1.45, "Ga4": 1.42, "Ga5": 1.43}, "counted_from": "the valence band's top", "reference_counted_from": "the Fermi level"}, "structure": {"cell": {"a": 10.434, "b": 6.445, "c": 7.64, "beta": 133}, "sites": [["Sc", "2a", 0, 0, 0], ["Ga", "2a", 0.0884, 0, 0.6671], ["Ga", "2a", 0.504, 0, 0.0043], ["Ga", "2a", 0.5812, 0, 0.6645], ["Ga", "4b", 0.2518, 0.2526, 0.5012], ["Ga", "4b", 0.338, 0.248, 0.1709], ["N", "2a", 0.1984, 0, 0.9997], ["N", "2a", 0.2771, 0, 0.6679], ["N", "2a", 0.6937, 0, 0.0023], ["N", "2a", 0.7623, 0, 0.6538], ["N", "4b", 0.027, 0.2599, 0.1763], ["N", "4b", 0.4406, 0.2518, 0.5021]], "relaxed_in": "r²SCAN", "starting_structure": "an ordered model of a disordered alloy, made by putting other elements into a structure from the Materials Project or the Crystallography Open Database and relaxing it with the learned potential PET-OMat"}, "ground_state": {"method": "r²SCAN", "program": "our DFT code", "energy_above_hull_meV_per_atom": 71, "magnetic_order": "none"}, "run_times": {"this_property": ["Our DFT code, r²SCAN DFPT permittivity and Born charges with their ground state (16 atoms, 100 k-points, further k-points of its own for the field's response): 40 s on 16 vCPUs (AMD EPYC).", "pydefect, image-charge correction: 2 s on 4 vCPUs (Intel Xeon).", "Its runs, timed or not, include those on its reference."]}}